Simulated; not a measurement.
{"formula": "CuHg2BS4", "space_group": "I-4", "property": "electric field gradients and quadrupole couplings", "method": {"name": "r²SCAN", "program": "dft", "known_error": "These runs use's own PAW data, which differ from the ground state's."}, "notes": ["The gradients are for atoms at rest. Vzz is the tensor's principal value of largest size. A coupling is the size of eQVzz/h, for the isotope's tabulated quadrupole moment Q (Stone, IAEA, INDC(NDS)-0833, 2021). A site's number counts its element's sites in the structure's order.", "Spin–orbit coupling is left out, which can move the gradients at and beside Hg. In our tests it moved some heavy elements' by next to nothing, and Bi's in Bi₂Se₃ by over half.", "The remaining notes are on the crystal's structure and ground state.", "The ground state's two gaps alone don't show whether spin–orbit coupling has inverted the bands.", "r²SCAN puts Cu's and Ag's filled d levels too high, so such a compound's gap is typically 0.6 to 1.1 eV too narrow, and can close."], "values": {"sites": {"Cu": {"Vzz_1e21_V_per_m2": -1.31, "asymmetry": 0.0, "isotope": "63Cu", "quadrupole_coupling_size_MHz": 6.95, "highest_NQR_line_MHz": 3.48}, "Hg1": {"Vzz_1e21_V_per_m2": 1.25, "asymmetry": 0.0, "Vzz_axis": "along c", "isotope": "201Hg", "quadrupole_coupling_size_MHz": 11.7, "highest_NQR_line_MHz": 5.83}, "Hg2": {"Vzz_1e21_V_per_m2": 28.1, "asymmetry": 0.0, "Vzz_axis": "along c", "isotope": "201Hg", "quadrupole_coupling_size_MHz": 263, "highest_NQR_line_MHz": 132}, "B": {"Vzz_1e21_V_per_m2": -0.042, "asymmetry": 0.0, "isotope": "11B", "quadrupole_coupling_size_MHz": 0.041, "highest_NQR_line_MHz": 0.021}, "S": {"Vzz_1e21_V_per_m2": 7.94, "asymmetry": 0.5, "isotope": "33S", "quadrupole_coupling_size_MHz": 13.3, "highest_NQR_line_MHz": 6.93}}}, "structure": {"cell": {"a": 5.493, "c": 10.195}, "sites": [["Cu", "2a", 0, 0, 0], ["Hg", "2b", 0, 0, 0.5], ["Hg", "2c", 0, 0.5, 0.25], ["B", "2d", 0, 0.5, 0.75], ["S", "8g", 0.1786, 0.2794, 0.8638]], "relaxed_in": "r²SCAN", "starting_structure": "a calculated one from the Alexandria database"}, "ground_state": {"method": "r²SCAN", "program": "dft", "energy_above_hull_meV_per_atom": 34, "magnetic_order": "none"}, "notes_on_the_results": {"notes": ["We haven't compared a gradient at Hg1 and Hg2 with measurement, so the known error doesn't cover it."]}, "run_times": {"this_property": ["r²SCAN single point with electric field gradients (8 atoms, 245 k-points): 38 s on 4 vCPUs (Intel Xeon)."]}}